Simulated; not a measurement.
{"formula": "YRhCu4", "space_group": "F-43m", "property": "electric field gradients and quadrupole couplings", "method": {"name": "r²SCAN", "program": "dft", "known_error": "In our tests on 74 crystals, 83 quadrupole couplings of various elements lay typically 10% from the measured ones, and within 25% four times in five, though small ones can be far off."}, "notes": ["The gradients are for atoms at rest. Vzz is the tensor's principal value of largest size. A coupling is the size of eQVzz/h, for the isotope's tabulated quadrupole moment Q (Stone, IAEA, INDC(NDS)-0833, 2021)."], "values": {"sites": {"Y": {"Vzz_1e21_V_per_m2": 0.0}, "Rh": {"Vzz_1e21_V_per_m2": 0.0}, "Cu": {"Vzz_1e21_V_per_m2": -1.61, "asymmetry": 0.0, "Vzz_axis": "along ⟨111⟩", "isotope": "63Cu", "quadrupole_coupling_size_MHz": 8.55, "highest_NQR_line_MHz": 4.27}}}, "structure": {"cell": {"a": 6.973}, "sites": [["Y", "4a", 0, 0, 0], ["Rh", "4c", 0.25, 0.25, 0.25], ["Cu", "16e", 0.6239, 0.6239, 0.6239]], "relaxed_in": "r²SCAN", "starting_structure": "a calculated one from the Alexandria database"}, "ground_state": {"method": "r²SCAN", "program": "dft", "energy_above_hull_meV_per_atom": 57, "magnetic_order": "none"}, "notes_on_the_results": {"notes": ["Among the atoms of Cu, Vzz lies along 4 different directions.", "By Löwdin's projections, Cu's d orbitals hold 9.74 electrons, and dxy + dx²−y² − (dxz + dyz)/2 − dz² is +0.02, with z along the axis of Vzz. These counts move charge from anions to cations, so they compare only between sites with like neighbours, and to about 0.03 electron. A positive imbalance makes Vzz more positive, but uneven p orbitals, which aren't counted, often outweigh it.", "The remaining notes are on the crystal's structure and ground state.", "The crystal lies 57 meV per atom above another structure of this formula, one built by analogy with a form of LaNi₄Rh, in space group Cmmm."]}, "run_times": {"this_property": ["r²SCAN single point with electric field gradients, 2 runs (6 atoms): 21 s (13×13×13 k-mesh) and 46 s (17×17×17 k-mesh) on 4 vCPUs (Intel Xeon).", "r²SCAN single point (6 atoms, 1,024 k-points): 16 s on 4 vCPUs (Intel Xeon).", "Together these used 5.5 vCPU-minutes."]}}